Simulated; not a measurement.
{"formula": "C4H7N8NaO3", "space_group": "P-1", "property": "band gap", "method": {"name": "HSE06, without phonons or spin–orbit coupling, but for the values that name the coupling", "program": "dft"}, "notes": ["HSE06's band edges were sought on its k-mesh, at points where the ground state's bands lie at or near their edges, and where its own levels pointed to a narrower gap. So a place that symmetry doesn't fix is usually taken from those bands, and is only rough.", "Coordinates of k are in the reciprocal axes of the conventional cell."], "caution": "The crystal's structure or ground state is in some doubt; see the notes after the results.", "structure": {"cell": {"a": 6.288, "b": 7.208, "c": 10.419, "alpha": 109.17, "beta": 101.6, "gamma": 94.66}, "sites": [["Na", "2i", 0.0627, 0.1878, 0.438], ["C", "2i", 0.1807, 0.7347, 0.8356], ["C", "2i", 0.1904, 0.9535, 0.8798], ["C", "2i", 0.2152, 0.6046, 0.9089], ["C", "2i", 0.2837, 0.6306, 0.055], ["O", "2i", 0.1288, 0.0288, 0.7886], ["O", "2i", 0.2497, 0.9505, 0.5161], ["O", "2i", 0.3859, 0.2798, 0.3811], ["N", "2i", 0.1106, 0.4353, 0.681], ["N", "2i", 0.1176, 0.6225, 0.6969], ["N", "2i", 0.168, 0.4224, 0.8081], ["N", "2i", 0.2625, 0.0605, 0.0144], ["N", "2i", 0.2888, 0.4797, 0.1035], ["N", "2i", 0.3512, 0.805, 0.1599], ["N", "2i", 0.3607, 0.5642, 0.241], ["N", "2i", 0.398, 0.759, 0.2747], ["H", "2i", 0.1654, 0.2811, 0.8162], ["H", "2i", 0.2648, 0.2114, 0.0447], ["H", "2i", 0.3096, 0.892, 0.4347], ["H", "2i", 0.3091, -0.0032, 0.0881], ["H", "2i", 0.3938, 0.391, 0.3472], ["H", "2i", 0.3689, 0.0471, 0.5878], ["H", "2i", 0.5355, 0.2569, 0.4044]], "relaxed_in": "r²SCAN+rVV10", "starting_structure": "a measured one from the Crystallography Open Database"}, "values": {"band_gap_eV": 4.62, "gap_type": "indirect", "valence_top_at": "Γ", "conduction_bottom_at": "zone-boundary point k = (0.5, 0.5, −0.5)", "least_direct_gap_eV": 4.73, "least_direct_gap_at": "near k = (0.05, 0.29, −0.14)", "band_gap_with_spin_orbit_eV": 4.62}, "ground_state": {"method": "r²SCAN+rVV10", "program": "dft", "energy_above_hull_meV_per_atom": 183, "band_gap_eV": 3.79, "magnetic_order": "none"}, "notes_on_the_results": {"notes": ["Spin–orbit coupling doesn't change the gap in r²SCAN on this structure, and so is taken not to change HSE06's.", "The remaining notes are on the crystal's structure and ground state.", "The crystal's relaxation moved far from the starting structure.", "Its volume ends 9% smaller and its cell's a ends 7% shorter than in the measured structure from which it began. The calculation leaves out thermal and zero-point expansion."], "on_the_method": {"known_error": "In our tests on crystals other than halides to which it gave 4 to 6 eV, HSE06 missed 14 measured band gaps by 0.4 eV on average, nearly always too narrow, and 28 edges of absorption by as much, either way."}}, "run_times": {"this_property": ["HSE06 single point with band energies (46 atoms, 12 k-points, bands at 5 k-points): 33 s on 16 vCPUs (AMD EPYC).", "r²SCAN single point, 2 runs (46 atoms): 9 s (24 k-points) and 21 s (96 k-points) on 16 vCPUs (AMD EPYC).", "r²SCAN single point with band energies, 3 runs (46 atoms, 24 k-points): from 11 s (bands at 30 k-points) to 22 s (bands at 104 k-points) on 16 vCPUs (AMD EPYC), summing to 45 s.", "r²SCAN+SOC single point with band energies (46 atoms, 24 k-points, with a search for the band edges over many further k-points): 22 s on 16 vCPUs (AMD EPYC).", "Together these used 35 vCPU-minutes.", "Of these, the runs added for a study of the band edges with spin–orbit coupling (methods run: r²SCAN, r²SCAN+SOC) used 26 vCPU-minutes.", "A calculation may also rest on runs that weren't added for it."]}}